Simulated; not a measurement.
{"material": "amorphous Si₀.₇Al₀.₃N₁.₂₃ on GaN", "family": "amorphous insulators on GaN and silicon carbide", "design": {"channel": "GaN", "host": "Si", "guest": "Al", "share": 0.3, "nitrogen": 1}, "what": "one periodic stack of amorphous Si₀.₇Al₀.₃N₁.₂₃ and GaN(0001), with two interfaces", "formula": "Al19Ga120H18N205Si45", "method": "Quenched from the melt with the learned potential PET-MAD, and partly relaxed in r²SCAN with the channel's inner planes held. The barriers use this stack's line-up, HSE06 edges for the channel, and dielectric-dependent PBE0 edges for the vibrating glass. The channel is two mirrored halves, whose backs are capped with hydrogen and face each other across a gap.", "check_against_measurements": {"summary": "Barriers for holes were compared with 18 photoemission values from three groups, mostly of simple oxides on GaN. A change of insulator within one group's values was 0.63 eV off, against 1.03 eV for predicting no change, but among the metal oxides alone it was hardly better than predicting no change. Barriers for electrons failed the same check (1.6 eV off, no better than no change), and oxynitrides, the interface's own dipole and the other properties are unchecked.", "properties": {"barrier for holes": {"bar": "missed, with an error in a change of 0.63 eV, where 0.5 was allowed and predicting no change gives 1.03", "least_change_taken_as_resolved": "0.65 eV"}}, "failed": {"barrier for electrons": "an error in a change of 1.63 eV, against a bar of 0.50 and 1.60 for predicting no change"}}, "known_limit": "Against 12 measured cases on GaN and SiC, ten of this method's conduction edges were within about 0.8 eV, as often high as low. MgO's was about 3 eV too low, and that of an oxide of Al and Ti 1.5 eV too high. So a change in the barrier for electrons between insulators was no better than predicting none.", "caveats": ["By our own rule, a cell is partly crystallised if its cations' strongest Bragg peak is over half a perfect crystal's. Glassy ones have 0.15 to 0.4 of it, and some lie between.", "The hybrid's gaps of these glasses can miss those of real films by about 2 eV either way. Silica's is 9.9 eV against a measured 8.9 (Afanas'ev and Stesmans, 2000), and MgO's barriers on GaN are 2.3 eV for holes and 0.1 for electrons, against a measured 1.2 and 2.8 (Supardan and colleagues, 2019)."], "against_photoemission": "This very pair wasn't compared. In the check's Si₃N₄ on GaN, the barrier for holes is 0.53 eV above one group's measured value. This design may miss by another amount.", "quench_ps": 13.8, "partly_crystallised": false, "strongest_bragg_peak_of_the_cations": 0.431, "barriers_ev": {"electrons": 1.809, "holes": -0.293}, "r2scan_gap_at_one_k_point_ev": 1.198, "largest_force_left_ev_angstrom": 0.097, "structure_from_learned_potential": {"lattice_angstrom": [[9.567, 5.524, 0.0], [-9.567, 5.524, 0.0], [0.0, 0.0, 47.803]], "sites_fractional": [["Ga", 0.0044, 0.5069, 0.5897], ["Ga", 0.1688, 0.8371, 0.587], ["Ga", 0.003, 0.0029, 0.5871], ["Ga", 0.1716, 0.3399, 0.5872], ["Ga", 0.3327, 0.6678, 0.5889], ["Ga", 0.3346, 0.1692, 0.587], ["Ga", 0.5035, 0.5077, 0.586], ["Ga", 0.6697, 0.8378, 0.5857], ["Ga", 0.4989, 0.0058, 0.5899], ["Ga", 0.6705, 0.3402, 0.5856], ["Ga", 0.8375, 0.6727, 0.585], ["Ga", 0.83, 0.1673, 0.5878], ["N", 0.1684, 0.6703, 0.574], ["N", 0.3344, 0.0025, 0.5737], ["N", 0.1686, 0.1705, 0.5732], ["N", 0.3374, 0.5069, 0.5728], ["N", 0.4996, 0.8386, 0.5755], ["N", 0.5015, 0.3378, 0.5737], ["N", 0.6706, 0.6718, 0.5723], ["N", 0.8372, 0.0054, 0.5734], ["N", 0.6645, 0.1697, 0.5735], ["N", 0.8379, 0.505, 0.5735], ["N", 0.0034, 0.8368, 0.5728], ["N", 0.9993, 0.3368, 0.5756], ["Ga", 0.1668, 0.6667, 0.5332], ["Ga", 0.3338, 0.0003, 0.5329], ["Ga", 0.167, 0.1672, 0.5328], ["Ga", 0.3336, 0.501, 0.5325], ["Ga", 0.499, 0.834, 0.5336], ["Ga", 0.4999, 0.3337, 0.5326], ["Ga", 0.6671, 0.6671, 0.5319], ["Ga", 0.8344, 0.0011, 0.5327], ["Ga", 0.6659, 0.1663, 0.5328], ["Ga", 0.8347, 0.5005, 0.5325], ["Ga", 0.0011, 0.8342, 0.5322], ["Ga", 0.9998, 0.3339, 0.5337], ["N", 0.0, 0.5, 0.5192], ["N", 0.1667, 0.8333, 0.5192], ["N", 0.0, 0.0, 0.5192], ["N", 0.1667, 0.3333, 0.5192], ["N", 0.3333, 0.6667, 0.5192], ["N", 0.3333, 0.1667, 0.5192], ["N", 0.5, 0.5, 0.5192], ["N", 0.6667, 0.8333, 0.5192], ["N", 0.5, 0.0, 0.5192], ["N", 0.6667, 0.3333, 0.5192], ["N", 0.8333, 0.6667, 0.5192], ["N", 0.8333, 0.1667, 0.5192], ["Ga", 0.0, 0.5, 0.4783], ["Ga", 0.1667, 0.8333, 0.4783], ["Ga", 0.0, 0.0, 0.4783], ["Ga", 0.1667, 0.3333, 0.4783], ["Ga", 0.3333, 0.6667, 0.4783], ["Ga", 0.3333, 0.1667, 0.4783], ["Ga", 0.5, 0.5, 0.4783], ["Ga", 0.6667, 0.8333, 0.4783], ["Ga", 0.5, 0.0, 0.4783], ["Ga", 0.6667, 0.3333, 0.4783], ["Ga", 0.8333, 0.6667, 0.4783], ["Ga", 0.8333, 0.1667, 0.4783], ["N", 0.1667, 0.6667, 0.4649], ["N", 0.3333, 1.0, 0.4649], ["N", 0.1667, 0.1667, 0.4649], ["N", 0.3333, 0.5, 0.4649], ["N", 0.5, 0.8333, 0.4649], ["N", 0.5, 0.3333, 0.4649], ["N", 0.6667, 0.6667, 0.4649], ["N", 0.8333, 1.0, 0.4649], ["N", 0.6667, 0.1667, 0.4649], ["N", 0.8333, 0.5, 0.4649], ["N", 0.0, 0.8333, 0.4649], ["N", 1.0, 0.3333, 0.4649], ["Ga", 0.1667, 0.6667, 0.4239], ["Ga", 0.3333, 1.0, 0.4239], ["Ga", 0.1667, 0.1667, 0.4239], ["Ga", 0.3333, 0.5, 0.4239], ["Ga", 0.5, 0.8333, 0.4239], ["Ga", 0.5, 0.3333, 0.4239], ["Ga", 0.6667, 0.6667, 0.4239], ["Ga", 0.8333, 1.0, 0.4239], ["Ga", 0.6667, 0.1667, 0.4239], ["Ga", 0.8333, 0.5, 0.4239], ["Ga", 0.0, 0.8333, 0.4239], ["Ga", 1.0, 0.3333, 0.4239], ["N", 0.0, 0.5, 0.4106], ["N", 0.1667, 0.8333, 0.4106], ["N", 0.0, 0.0, 0.4106], ["N", 0.1667, 0.3333, 0.4106], ["N", 0.3333, 0.6667, 0.4106], ["N", 0.3333, 0.1667, 0.4106], ["N", 0.5, 0.5, 0.4106], ["N", 0.6667, 0.8333, 0.4106], ["N", 0.5, 0.0, 0.4106], ["N", 0.6667, 0.3333, 0.4106], ["N", 0.8333, 0.6667, 0.4106], ["N", 0.8333, 0.1667, 0.4106], ["Ga", 0.0, 0.5, 0.3696], ["Ga", 0.1667, 0.8333, 0.3696], ["Ga", 0.0, 0.0, 0.3696], ["Ga", 0.1667, 0.3333, 0.3696], ["Ga", 0.3333, 0.6667, 0.3696], ["Ga", 0.3333, 0.1667, 0.3696], ["Ga", 0.5, 0.5, 0.3696], ["Ga", 0.6667, 0.8333, 0.3696], ["Ga", 0.5, 0.0, 0.3696], ["Ga", 0.6667, 0.3333, 0.3696], ["Ga", 0.8333, 0.6667, 0.3696], ["Ga", 0.8333, 0.1667, 0.3696], ["N", 0.1667, 0.6667, 0.3562], ["N", 0.3333, 1.0, 0.3562], ["N", 0.1667, 0.1667, 0.3562], ["N", 0.3333, 0.5, 0.3562], ["N", 0.5, 0.8333, 0.3562], ["N", 0.5, 0.3333, 0.3562], ["N", 0.6667, 0.6667, 0.3562], ["N", 0.8333, 1.0, 0.3562], ["N", 0.6667, 0.1667, 0.3562], ["N", 0.8333, 0.5, 0.3562], ["N", 0.0, 0.8333, 0.3562], ["N", 1.0, 0.3333, 0.3562], ["H", 0.3333, 1.0, 0.3349], ["H", 0.1667, 0.1667, 0.3349], ["H", 0.3333, 0.5, 0.3349], ["H", 0.5, 0.8333, 0.3349], ["H", 0.6667, 0.6667, 0.3349], ["H", 0.6667, 0.1667, 0.3349], ["H", 0.8333, 0.5, 0.3349], ["H", 0.0, 0.8333, 0.3349], ["H", 1.0, 0.3333, 0.3349], ["Ga", 0.0066, 0.501, 0.9989], ["Ga", 0.1724, 0.8357, 0.9987], ["Ga", 0.0062, 0.0035, 0.001], ["Ga", 0.1676, 0.3352, 0.0006], ["Ga", 0.3385, 0.6649, 0.0026], ["Ga", 0.3382, 0.1709, 1.0], ["Ga", 0.5088, 0.4985, 0.9991], ["Ga", 0.6709, 0.8283, 0.0002], ["Ga", 0.5045, 0.9946, 0.0005], ["Ga", 0.6651, 0.3264, 0.9984], ["Ga", 0.8433, 0.6715, 0.9988], ["Ga", 0.8364, 0.1651, 0.0015], ["N", 0.1703, 0.669, 0.0133], ["N", 0.3397, 0.0027, 0.0126], ["N", 0.1709, 0.1695, 0.0136], ["N", 0.3389, 0.4959, 0.0136], ["N", 0.5065, 0.831, 0.0145], ["N", 0.5036, 0.3322, 0.0141], ["N", 0.6732, 0.6657, 0.0135], ["N", 0.8359, 0.9972, 0.0132], ["N", 0.6695, 0.163, 0.0138], ["N", 0.836, 0.4984, 0.0109], ["N", 0.0072, 0.8366, 0.0138], ["N", 0.0012, 0.3324, 0.0144], ["Ga", 0.1664, 0.6671, 0.0542], ["Ga", 0.334, 0.0004, 0.0539], ["Ga", 0.1676, 0.1673, 0.0545], ["Ga", 0.3345, 0.4989, 0.0544], ["Ga", 0.5013, 0.8335, 0.055], ["Ga", 0.5006, 0.3334, 0.0543], ["Ga", 0.6675, 0.6662, 0.0542], ["Ga", 0.8334, 0.9994, 0.0545], ["Ga", 0.6667, 0.1666, 0.0544], ["Ga", 0.8334, 0.4996, 0.0531], ["Ga", 0.0008, 0.8333, 0.0543], ["Ga", 0.0003, 0.3336, 0.0548], ["N", 0.0, 0.5, 0.0677], ["N", 0.1667, 0.8333, 0.0677], ["N", 0.0, 0.0, 0.0677], ["N", 0.1667, 0.3333, 0.0677], ["N", 0.3333, 0.6667, 0.0677], ["N", 0.3333, 0.1667, 0.0677], ["N", 0.5, 0.5, 0.0677], ["N", 0.6667, 0.8333, 0.0677], ["N", 0.5, 0.0, 0.0677], ["N", 0.6667, 0.3333, 0.0677], ["N", 0.8333, 0.6667, 0.0677], ["N", 0.8333, 0.1667, 0.0677], ["Ga", 0.0, 0.5, 0.1087], ["Ga", 0.1667, 0.8333, 0.1087], ["Ga", 0.0, 0.0, 0.1087], ["Ga", 0.1667, 0.3333, 0.1087], ["Ga", 0.3333, 0.6667, 0.1087], ["Ga", 0.3333, 0.1667, 0.1087], ["Ga", 0.5, 0.5, 0.1087], ["Ga", 0.6667, 0.8333, 0.1087], ["Ga", 0.5, 0.0, 0.1087], ["Ga", 0.6667, 0.3333, 0.1087], ["Ga", 0.8333, 0.6667, 0.1087], ["Ga", 0.8333, 0.1667, 0.1087], ["N", 0.1667, 0.6667, 0.1221], ["N", 0.3333, 1.0, 0.1221], ["N", 0.1667, 0.1667, 0.1221], ["N", 0.3333, 0.5, 0.1221], ["N", 0.5, 0.8333, 0.1221], ["N", 0.5, 0.3333, 0.1221], ["N", 0.6667, 0.6667, 0.1221], ["N", 0.8333, 1.0, 0.1221], ["N", 0.6667, 0.1667, 0.1221], ["N", 0.8333, 0.5, 0.1221], ["N", 0.0, 0.8333, 0.1221], ["N", 1.0, 0.3333, 0.1221], ["Ga", 0.1667, 0.6667, 0.163], ["Ga", 0.3333, 1.0, 0.163], ["Ga", 0.1667, 0.1667, 0.163], ["Ga", 0.3333, 0.5, 0.163], ["Ga", 0.5, 0.8333, 0.163], ["Ga", 0.5, 0.3333, 0.163], ["Ga", 0.6667, 0.6667, 0.163], ["Ga", 0.8333, 1.0, 0.163], ["Ga", 0.6667, 0.1667, 0.163], ["Ga", 0.8333, 0.5, 0.163], ["Ga", 0.0, 0.8333, 0.163], ["Ga", 1.0, 0.3333, 0.163], ["N", 0.0, 0.5, 0.1764], ["N", 0.1667, 0.8333, 0.1764], ["N", 0.0, 0.0, 0.1764], ["N", 0.1667, 0.3333, 0.1764], ["N", 0.3333, 0.6667, 0.1764], ["N", 0.3333, 0.1667, 0.1764], ["N", 0.5, 0.5, 0.1764], ["N", 0.6667, 0.8333, 0.1764], ["N", 0.5, 0.0, 0.1764], ["N", 0.6667, 0.3333, 0.1764], ["N", 0.8333, 0.6667, 0.1764], ["N", 0.8333, 0.1667, 0.1764], ["Ga", 0.0, 0.5, 0.2173], ["Ga", 0.1667, 0.8333, 0.2173], ["Ga", 0.0, 0.0, 0.2173], ["Ga", 0.1667, 0.3333, 0.2173], ["Ga", 0.3333, 0.6667, 0.2173], ["Ga", 0.3333, 0.1667, 0.2173], ["Ga", 0.5, 0.5, 0.2173], ["Ga", 0.6667, 0.8333, 0.2173], ["Ga", 0.5, 0.0, 0.2173], ["Ga", 0.6667, 0.3333, 0.2173], ["Ga", 0.8333, 0.6667, 0.2173], ["Ga", 0.8333, 0.1667, 0.2173], ["N", 0.1667, 0.6667, 0.2307], ["N", 0.3333, 1.0, 0.2307], ["N", 0.1667, 0.1667, 0.2307], ["N", 0.3333, 0.5, 0.2307], ["N", 0.5, 0.8333, 0.2307], ["N", 0.5, 0.3333, 0.2307], ["N", 0.6667, 0.6667, 0.2307], ["N", 0.8333, 1.0, 0.2307], ["N", 0.6667, 0.1667, 0.2307], ["N", 0.8333, 0.5, 0.2307], ["N", 0.0, 0.8333, 0.2307], ["N", 1.0, 0.3333, 0.2307], ["H", 0.3333, 1.0, 0.2521], ["H", 0.1667, 0.1667, 0.2521], ["H", 0.3333, 0.5, 0.2521], ["H", 0.5, 0.8333, 0.2521], ["H", 0.6667, 0.6667, 0.2521], ["H", 0.6667, 0.1667, 0.2521], ["H", 0.8333, 0.5, 0.2521], ["H", 0.0, 0.8333, 0.2521], ["H", 1.0, 0.3333, 0.2521], ["N", 0.5123, 0.3144, 0.9101], ["Si", 0.2005, 0.1842, 0.742], ["Al", 0.6544, 0.1184, 0.8511], ["Si", 0.007, 0.8468, 0.64], ["Al", 0.9226, 0.084, 0.7328], ["N", 0.7659, 0.1261, 0.6262], ["N", 0.7948, 0.1592, 0.7233], ["Al", 0.3413, 0.4943, 0.7368], ["N", 0.7477, 0.6265, 0.8125], ["Al", 0.1828, 0.8564, 0.8963], ["N", 0.8686, 0.0221, 0.9052], ["N", 0.2624, 0.3553, 0.8464], ["Si", 0.1332, 0.0111, 0.6906], ["Si", 0.7246, 0.6616, 0.8457], ["N", 0.0629, 0.4565, 0.8604], ["N", 0.2112, 0.5484, 0.9129], ["Si", 0.6225, 0.341, 0.8386], ["N", 0.7046, 0.6177, 0.9123], ["Al", 0.2302, 0.5115, 0.8428], ["N", 0.9016, 0.3317, 0.7684], ["Al", 0.5093, 0.9443, 0.8969], ["N", 0.3351, 0.1933, 0.958], ["Si", 0.0165, 0.7083, 0.8545], ["N", 0.7811, 0.9083, 0.7365], ["Al", 0.6577, 0.1398, 0.9463], ["N", 0.3593, 0.4824, 0.6744], ["N", 0.0351, 0.648, 0.8916], ["N", 0.7244, 0.3775, 0.7236], ["N", 0.1507, 0.3314, 0.9582], ["N", 0.4654, 0.5597, 0.8041], ["Si", 0.6055, 0.7835, 0.7481], ["Si", 0.0327, 0.0386, 0.8981], ["Si", 0.563, 0.4806, 0.8955], ["N", 0.4784, 0.7794, 0.9132], ["N", 0.8733, 0.715, 0.8634], ["N", 0.2805, 0.9882, 0.6791], ["N", 0.2025, 0.6972, 0.6775], ["N", 0.025, 0.9973, 0.6265], ["Al", 0.3487, 0.0022, 0.9469], ["N", 0.2948, 0.6319, 0.6284], ["Al", 0.5206, 0.628, 0.6899], ["N", 0.2749, 0.8918, 0.7859], ["N", 0.2735, 0.645, 0.8151], ["N", 0.3837, 0.6439, 0.8638], ["Si", 0.0628, 0.3366, 0.7752], ["N", 0.6884, 0.6878, 0.674], ["N", 0.3413, 0.1713, 0.6281], ["Si", 0.1857, 0.9892, 0.784], ["Si", 0.5262, 0.7849, 0.8528], ["N", 0.3044, 0.1524, 0.87], ["Si", 0.6721, 0.3673, 0.6892], ["N", 0.0656, 0.2073, 0.7559], ["N", 0.844, 0.5345, 0.7741], ["Si", 0.9096, 0.6804, 0.7956], ["Si", 0.7392, 0.512, 0.7447], ["Al", 0.4328, 0.419, 0.8296], ["N", 0.8355, 0.1609, 0.9599], ["N", 0.9455, 0.3272, 0.9118], ["N", 0.9878, 0.8432, 0.6764], ["N", 0.3066, 0.151, 0.7656], ["N", 0.0193, 0.0259, 0.9589], ["Si", 0.7244, 0.9737, 0.6428], ["N", 0.0207, 0.6756, 0.82], ["N", 0.6855, 0.3541, 0.6275], ["Si", 0.4427, 0.1668, 0.8878], ["N", 0.0323, 0.8855, 0.9117], ["N", 0.819, 0.6718, 0.7261], ["Al", 0.8322, 0.9936, 0.9447], ["N", 0.832, 0.1492, 0.8601], ["N", 0.0021, 0.546, 0.6298], ["Al", 0.9353, 0.32, 0.838], ["N", 0.0293, 0.0367, 0.8617], ["Si", 0.8489, 0.8085, 0.7511], ["Si", 0.6122, 0.5798, 0.7878], ["Si", 0.3582, 0.8526, 0.7597], ["N", 0.5046, 0.3149, 0.8125], ["Si", 0.3419, 0.3236, 0.6884], ["Al", 0.1283, 0.2047, 0.8253], ["Si", 0.7941, 0.3686, 0.7889], ["Si", 0.9768, 0.3168, 0.9472], ["N", 0.5976, 0.4838, 0.8577], ["N", 0.702, 0.9733, 0.6765], ["Al", 0.21, 0.7634, 0.8147], ["N", 0.0836, 0.0325, 0.7234], ["N", 0.6855, 0.7973, 0.8511], ["Si", 0.6924, 0.6557, 0.9467], ["Si", 0.2733, 0.8424, 0.6951], ["Al", 0.1711, 0.1725, 0.6383], ["Si", 0.0575, 0.494, 0.8939], ["Si", 0.1777, 0.1929, 0.9465], ["Si", 0.2077, 0.5292, 0.9484], ["N", 0.5238, 0.524, 0.6266], ["Si", 0.8321, 0.1629, 0.897], ["N", 0.1939, 0.1756, 0.6757], ["N", 0.9885, 0.8417, 0.7755], ["N", 0.4945, 0.6575, 0.7251], ["N", 0.1742, 0.8675, 0.8573], ["N", 0.8414, 0.6805, 0.6274], ["Si", 0.6776, 0.6788, 0.6386], ["N", 0.234, 0.4883, 0.7668], ["Si", 0.6537, 0.1822, 0.6395], ["N", 0.4105, 0.4786, 0.9012], ["N", 0.3307, 0.8701, 0.7274], ["N", 0.681, 0.222, 0.6752], ["N", 0.1734, 0.8437, 0.6291], ["N", 0.5631, 0.4974, 0.9607], ["Si", 0.4952, 0.8026, 0.9484], ["Si", 0.3281, 0.0161, 0.6429], ["N", 0.8089, 0.5271, 0.6753], ["Al", 0.2808, 0.303, 0.8835], ["N", 0.4893, 0.0395, 0.6311], ["Si", 0.8434, 0.5214, 0.6407], ["Si", 0.17, 0.6699, 0.6434], ["N", 0.3721, 0.9997, 0.9071], ["Si", 0.1774, 0.0234, 0.8495], ["N", 0.6644, 0.8151, 0.9572], ["N", 0.6156, 0.2684, 0.9605], ["Si", 0.0242, 0.8704, 0.9488], ["N", 0.5756, 0.215, 0.8637], ["N", 0.6387, 0.2403, 0.7715], ["N", 0.464, 0.7854, 0.7702], ["N", 0.4987, 0.9635, 0.9595], ["Si", 0.8332, 0.69, 0.6897], ["N", 0.3136, 0.3306, 0.7232], ["Si", 0.5125, 0.328, 0.9467], ["Al", 0.8355, 0.9738, 0.8624], ["N", 0.0415, 0.4837, 0.9604], ["N", 0.532, 0.9359, 0.8577], ["Si", 0.3586, 0.6195, 0.789], ["N", 0.8642, 0.7281, 0.9593], ["N", 0.5739, 0.4494, 0.7624], ["N", 0.1722, 0.8715, 0.9592], ["N", 0.1598, 0.1895, 0.9117], ["Si", 0.3185, 0.4957, 0.6405], ["Si", 0.7635, 0.267, 0.7438], ["Al", 0.8876, 0.6953, 0.9006], ["N", 0.6691, 0.0975, 0.9099], ["N", 0.2045, 0.3421, 0.6257], ["N", 0.5091, 0.3433, 0.6794], ["N", 0.6846, 0.8277, 0.6254], ["Al", 0.5064, 0.3489, 0.6401], ["N", 0.0409, 0.2944, 0.8107], ["N", 0.1679, 0.0597, 0.8152], ["Si", 0.3782, 0.6142, 0.8985], ["Si", 0.4967, 0.2764, 0.7764], ["Si", 0.7216, 0.1127, 0.6921], ["N", 0.7735, 0.3355, 0.825], ["N", 0.6909, 0.7277, 0.7697], ["N", 0.3539, 0.6586, 0.9633]]}, "structure_after_r2scan": {"lattice_angstrom": [[9.567, 5.524, 0.0], [-9.567, 5.524, 0.0], [0.0, 0.0, 47.803]], "sites_fractional": [["Ga", 0.0013, 0.5053, 0.5896], ["Ga", 0.1662, 0.8349, 0.587], ["Ga", 0.0006, 0.0005, 0.5869], ["Ga", 0.1691, 0.3374, 0.5871], ["Ga", 0.3295, 0.6651, 0.5888], ["Ga", 0.332, 0.167, 0.587], ["Ga", 0.5001, 0.5055, 0.5859], ["Ga", 0.6672, 0.836, 0.5857], ["Ga", 0.4962, 0.0038, 0.5896], ["Ga", 0.6679, 0.3381, 0.5856], ["Ga", 0.8345, 0.6704, 0.5851], ["Ga", 0.8274, 0.1654, 0.5875], ["N", 0.166, 0.6684, 0.5739], ["N", 0.332, 0.0006, 0.5736], ["N", 0.1665, 0.1682, 0.5731], ["N", 0.3348, 0.505, 0.5726], ["N", 0.4972, 0.8365, 0.5754], ["N", 0.4992, 0.3361, 0.5737], ["N", 0.6681, 0.6698, 0.5724], ["N", 0.8349, 0.0036, 0.5733], ["N", 0.6619, 0.1682, 0.5734], ["N", 0.8351, 0.5032, 0.5734], ["N", 0.0008, 0.8342, 0.5727], ["N", 0.997, 0.3355, 0.5755], ["Ga", 0.1666, 0.6667, 0.5332], ["Ga", 0.3336, 0.0, 0.5329], ["Ga", 0.1668, 0.167, 0.5327], ["Ga", 0.3334, 0.501, 0.5325], ["Ga", 0.4986, 0.8338, 0.5336], ["Ga", 0.4995, 0.3335, 0.5327], ["Ga", 0.6668, 0.667, 0.532], ["Ga", 0.8342, 0.001, 0.5327], ["Ga", 0.6655, 0.1661, 0.5328], ["Ga", 0.8344, 0.5004, 0.5326], ["Ga", 0.0007, 0.8339, 0.5323], ["Ga", 0.9995, 0.3339, 0.5337], ["N", 0.0, 0.5, 0.5192], ["N", 0.1667, 0.8333, 0.5192], ["N", 0.0, 0.0, 0.5192], ["N", 0.1667, 0.3333, 0.5192], ["N", 0.3333, 0.6667, 0.5192], ["N", 0.3333, 0.1667, 0.5192], ["N", 0.5, 0.5, 0.5192], ["N", 0.6667, 0.8333, 0.5192], ["N", 0.5, 0.0, 0.5192], ["N", 0.6667, 0.3333, 0.5192], ["N", 0.8333, 0.6667, 0.5192], ["N", 0.8333, 0.1667, 0.5192], ["Ga", 0.0, 0.5, 0.4783], ["Ga", 0.1667, 0.8333, 0.4783], ["Ga", 0.0, 0.0, 0.4783], ["Ga", 0.1667, 0.3333, 0.4783], ["Ga", 0.3333, 0.6667, 0.4783], ["Ga", 0.3333, 0.1667, 0.4783], ["Ga", 0.5, 0.5, 0.4783], ["Ga", 0.6667, 0.8333, 0.4783], ["Ga", 0.5, 0.0, 0.4783], ["Ga", 0.6667, 0.3333, 0.4783], ["Ga", 0.8333, 0.6667, 0.4783], ["Ga", 0.8333, 0.1667, 0.4783], ["N", 0.1667, 0.6667, 0.4649], ["N", 0.3333, 1.0, 0.4649], ["N", 0.1667, 0.1667, 0.4649], ["N", 0.3333, 0.5, 0.4649], ["N", 0.5, 0.8333, 0.4649], ["N", 0.5, 0.3333, 0.4649], ["N", 0.6667, 0.6667, 0.4649], ["N", 0.8333, 1.0, 0.4649], ["N", 0.6667, 0.1667, 0.4649], ["N", 0.8333, 0.5, 0.4649], ["N", 0.0, 0.8333, 0.4649], ["N", 1.0, 0.3333, 0.4649], ["Ga", 0.1667, 0.6667, 0.4239], ["Ga", 0.3333, 1.0, 0.4239], ["Ga", 0.1667, 0.1667, 0.4239], ["Ga", 0.3333, 0.5, 0.4239], ["Ga", 0.5, 0.8333, 0.4239], ["Ga", 0.5, 0.3333, 0.4239], ["Ga", 0.6667, 0.6667, 0.4239], ["Ga", 0.8333, 1.0, 0.4239], ["Ga", 0.6667, 0.1667, 0.4239], ["Ga", 0.8333, 0.5, 0.4239], ["Ga", 0.0, 0.8333, 0.4239], ["Ga", 1.0, 0.3333, 0.4239], ["N", 0.0, 0.5, 0.4106], ["N", 0.1667, 0.8333, 0.4106], ["N", 0.0, 0.0, 0.4106], ["N", 0.1667, 0.3333, 0.4106], ["N", 0.3333, 0.6667, 0.4106], ["N", 0.3333, 0.1667, 0.4106], ["N", 0.5, 0.5, 0.4106], ["N", 0.6667, 0.8333, 0.4106], ["N", 0.5, 0.0, 0.4106], ["N", 0.6667, 0.3333, 0.4106], ["N", 0.8333, 0.6667, 0.4106], ["N", 0.8333, 0.1667, 0.4106], ["Ga", 0.0, 0.5, 0.3696], ["Ga", 0.1667, 0.8333, 0.3696], ["Ga", 0.0, 0.0, 0.3696], ["Ga", 0.1667, 0.3333, 0.3696], ["Ga", 0.3333, 0.6667, 0.3696], ["Ga", 0.3333, 0.1667, 0.3696], ["Ga", 0.5, 0.5, 0.3696], ["Ga", 0.6667, 0.8333, 0.3696], ["Ga", 0.5, 0.0, 0.3696], ["Ga", 0.6667, 0.3333, 0.3696], ["Ga", 0.8333, 0.6667, 0.3696], ["Ga", 0.8333, 0.1667, 0.3696], ["N", 0.1667, 0.6667, 0.3562], ["N", 0.3333, 1.0, 0.3562], ["N", 0.1667, 0.1667, 0.3562], ["N", 0.3333, 0.5, 0.3562], ["N", 0.5, 0.8333, 0.3562], ["N", 0.5, 0.3333, 0.3562], ["N", 0.6667, 0.6667, 0.3562], ["N", 0.8333, 1.0, 0.3562], ["N", 0.6667, 0.1667, 0.3562], ["N", 0.8333, 0.5, 0.3562], ["N", 0.0, 0.8333, 0.3562], ["N", 1.0, 0.3333, 0.3562], ["H", 0.3333, 1.0, 0.3349], ["H", 0.1667, 0.1667, 0.3349], ["H", 0.3333, 0.5, 0.3349], ["H", 0.5, 0.8333, 0.3349], ["H", 0.6667, 0.6667, 0.3349], ["H", 0.6667, 0.1667, 0.3349], ["H", 0.8333, 0.5, 0.3349], ["H", 0.0, 0.8333, 0.3349], ["H", 1.0, 0.3333, 0.3349], ["Ga", 0.003, 0.4994, 0.9989], ["Ga", 0.1678, 0.8342, 0.9987], ["Ga", 0.0025, 0.0018, 0.0007], ["Ga", 0.1638, 0.3334, 0.0003], ["Ga", 0.3346, 0.663, 0.0023], ["Ga", 0.3345, 0.1693, 0.9997], ["Ga", 0.505, 0.4964, 0.9992], ["Ga", 0.6665, 0.8263, 1.0], ["Ga", 0.5001, 0.9926, 0.0003], ["Ga", 0.6611, 0.3247, 0.9983], ["Ga", 0.8388, 0.6701, 0.9988], ["Ga", 0.8331, 0.1638, 0.0014], ["N", 0.167, 0.6677, 0.0133], ["N", 0.3359, 0.0012, 0.0126], ["N", 0.1676, 0.1681, 0.0134], ["N", 0.3352, 0.4943, 0.0134], ["N", 0.503, 0.8294, 0.0144], ["N", 0.5001, 0.3303, 0.0141], ["N", 0.6695, 0.6642, 0.0135], ["N", 0.8324, 0.9955, 0.0131], ["N", 0.666, 0.1614, 0.0137], ["N", 0.8327, 0.4973, 0.011], ["N", 0.0032, 0.8353, 0.0138], ["N", 0.9984, 0.3311, 0.0144], ["Ga", 0.1661, 0.6671, 0.0541], ["Ga", 0.3336, 0.0003, 0.0538], ["Ga", 0.1673, 0.1673, 0.0544], ["Ga", 0.334, 0.4986, 0.0543], ["Ga", 0.501, 0.8334, 0.0548], ["Ga", 0.5001, 0.3331, 0.0543], ["Ga", 0.667, 0.6662, 0.0542], ["Ga", 0.833, 0.9991, 0.0544], ["Ga", 0.6663, 0.1664, 0.0543], ["Ga", 0.833, 0.4995, 0.0531], ["Ga", 0.0004, 0.8333, 0.0543], ["Ga", 0.0, 0.3334, 0.0547], ["N", 0.0, 0.5, 0.0677], ["N", 0.1667, 0.8333, 0.0677], ["N", 0.0, 0.0, 0.0677], ["N", 0.1667, 0.3333, 0.0677], ["N", 0.3333, 0.6667, 0.0677], ["N", 0.3333, 0.1667, 0.0677], ["N", 0.5, 0.5, 0.0677], ["N", 0.6667, 0.8333, 0.0677], ["N", 0.5, 0.0, 0.0677], ["N", 0.6667, 0.3333, 0.0677], ["N", 0.8333, 0.6667, 0.0677], ["N", 0.8333, 0.1667, 0.0677], ["Ga", 0.0, 0.5, 0.1087], ["Ga", 0.1667, 0.8333, 0.1087], ["Ga", 0.0, 0.0, 0.1087], ["Ga", 0.1667, 0.3333, 0.1087], ["Ga", 0.3333, 0.6667, 0.1087], ["Ga", 0.3333, 0.1667, 0.1087], ["Ga", 0.5, 0.5, 0.1087], ["Ga", 0.6667, 0.8333, 0.1087], ["Ga", 0.5, 0.0, 0.1087], ["Ga", 0.6667, 0.3333, 0.1087], ["Ga", 0.8333, 0.6667, 0.1087], ["Ga", 0.8333, 0.1667, 0.1087], ["N", 0.1667, 0.6667, 0.1221], ["N", 0.3333, 1.0, 0.1221], ["N", 0.1667, 0.1667, 0.1221], ["N", 0.3333, 0.5, 0.1221], ["N", 0.5, 0.8333, 0.1221], ["N", 0.5, 0.3333, 0.1221], ["N", 0.6667, 0.6667, 0.1221], ["N", 0.8333, 1.0, 0.1221], ["N", 0.6667, 0.1667, 0.1221], ["N", 0.8333, 0.5, 0.1221], ["N", 0.0, 0.8333, 0.1221], ["N", 1.0, 0.3333, 0.1221], ["Ga", 0.1667, 0.6667, 0.163], ["Ga", 0.3333, 1.0, 0.163], ["Ga", 0.1667, 0.1667, 0.163], ["Ga", 0.3333, 0.5, 0.163], ["Ga", 0.5, 0.8333, 0.163], ["Ga", 0.5, 0.3333, 0.163], ["Ga", 0.6667, 0.6667, 0.163], ["Ga", 0.8333, 1.0, 0.163], ["Ga", 0.6667, 0.1667, 0.163], ["Ga", 0.8333, 0.5, 0.163], ["Ga", 0.0, 0.8333, 0.163], ["Ga", 1.0, 0.3333, 0.163], ["N", 0.0, 0.5, 0.1764], ["N", 0.1667, 0.8333, 0.1764], ["N", 0.0, 0.0, 0.1764], ["N", 0.1667, 0.3333, 0.1764], ["N", 0.3333, 0.6667, 0.1764], ["N", 0.3333, 0.1667, 0.1764], ["N", 0.5, 0.5, 0.1764], ["N", 0.6667, 0.8333, 0.1764], ["N", 0.5, 0.0, 0.1764], ["N", 0.6667, 0.3333, 0.1764], ["N", 0.8333, 0.6667, 0.1764], ["N", 0.8333, 0.1667, 0.1764], ["Ga", 0.0, 0.5, 0.2173], ["Ga", 0.1667, 0.8333, 0.2173], ["Ga", 0.0, 0.0, 0.2173], ["Ga", 0.1667, 0.3333, 0.2173], ["Ga", 0.3333, 0.6667, 0.2173], ["Ga", 0.3333, 0.1667, 0.2173], ["Ga", 0.5, 0.5, 0.2173], ["Ga", 0.6667, 0.8333, 0.2173], ["Ga", 0.5, 0.0, 0.2173], ["Ga", 0.6667, 0.3333, 0.2173], ["Ga", 0.8333, 0.6667, 0.2173], ["Ga", 0.8333, 0.1667, 0.2173], ["N", 0.1667, 0.6667, 0.2307], ["N", 0.3333, 1.0, 0.2307], ["N", 0.1667, 0.1667, 0.2307], ["N", 0.3333, 0.5, 0.2307], ["N", 0.5, 0.8333, 0.2307], ["N", 0.5, 0.3333, 0.2307], ["N", 0.6667, 0.6667, 0.2307], ["N", 0.8333, 1.0, 0.2307], ["N", 0.6667, 0.1667, 0.2307], ["N", 0.8333, 0.5, 0.2307], ["N", 0.0, 0.8333, 0.2307], ["N", 1.0, 0.3333, 0.2307], ["H", 0.3333, 1.0, 0.2521], ["H", 0.1667, 0.1667, 0.2521], ["H", 0.3333, 0.5, 0.2521], ["H", 0.5, 0.8333, 0.2521], ["H", 0.6667, 0.6667, 0.2521], ["H", 0.6667, 0.1667, 0.2521], ["H", 0.8333, 0.5, 0.2521], ["H", 0.0, 0.8333, 0.2521], ["H", 1.0, 0.3333, 0.2521], ["N", 0.5034, 0.3098, 0.91], ["Si", 0.1871, 0.1763, 0.742], ["Al", 0.6454, 0.1172, 0.8499], ["Si", 0.0019, 0.8421, 0.64], ["Al", 0.908, 0.0747, 0.7334], ["N", 0.7625, 0.1243, 0.6257], ["N", 0.7858, 0.1536, 0.7235], ["Al", 0.3261, 0.4856, 0.737], ["N", 0.7344, 0.6176, 0.8123], ["Al", 0.1723, 0.8507, 0.8955], ["N", 0.8589, 0.018, 0.9054], ["N", 0.2503, 0.3504, 0.8463], ["Si", 0.1242, 0.0053, 0.6906], ["Si", 0.7121, 0.6549, 0.8453], ["N", 0.0516, 0.451, 0.8603], ["N", 0.202, 0.5451, 0.9128], ["Si", 0.6081, 0.3334, 0.8386], ["N", 0.6952, 0.6126, 0.9122], ["Al", 0.2204, 0.5081, 0.8431], ["N", 0.8881, 0.3227, 0.7687], ["Al", 0.5008, 0.9418, 0.8962], ["N", 0.328, 0.1887, 0.9578], ["Si", 0.0045, 0.7027, 0.854], ["N", 0.7666, 0.8991, 0.7366], ["Al", 0.6508, 0.1373, 0.9461], ["N", 0.3519, 0.4745, 0.6743], ["N", 0.0251, 0.6441, 0.8914], ["N", 0.7156, 0.3703, 0.7235], ["N", 0.1436, 0.3273, 0.9581], ["N", 0.4525, 0.5518, 0.8039], ["Si", 0.5912, 0.7735, 0.7482], ["Si", 0.0217, 0.0328, 0.8979], ["Si", 0.5524, 0.4755, 0.8952], ["N", 0.4701, 0.7771, 0.913], ["N", 0.8604, 0.7073, 0.8631], ["N", 0.273, 0.9818, 0.6787], ["N", 0.1964, 0.6923, 0.6772], ["N", 0.021, 0.993, 0.6262], ["Al", 0.34, 0.9969, 0.9463], ["N", 0.2906, 0.627, 0.6282], ["Al", 0.5132, 0.6143, 0.6907], ["N", 0.26, 0.8831, 0.7854], ["N", 0.2642, 0.6406, 0.8152], ["N", 0.3726, 0.642, 0.864], ["Si", 0.0495, 0.3279, 0.7752], ["N", 0.6808, 0.6822, 0.6741], ["N", 0.3371, 0.167, 0.628], ["Si", 0.1712, 0.9814, 0.7838], ["Si", 0.5145, 0.7806, 0.8522], ["N", 0.292, 0.1469, 0.87], ["Si", 0.6649, 0.3614, 0.6894], ["N", 0.0522, 0.1985, 0.7559], ["N", 0.8311, 0.5261, 0.7741], ["Si", 0.8962, 0.6719, 0.7954], ["Si", 0.7268, 0.5034, 0.7448], ["Al", 0.4202, 0.4124, 0.8294], ["N", 0.8289, 0.1579, 0.96], ["N", 0.9363, 0.3229, 0.9118], ["N", 0.9807, 0.837, 0.6762], ["N", 0.2935, 0.1429, 0.7655], ["N", 0.0129, 0.0228, 0.9589], ["Si", 0.7262, 0.9741, 0.6426], ["N", 0.0077, 0.6672, 0.8198], ["N", 0.6801, 0.3511, 0.6274], ["Si", 0.4308, 0.1612, 0.8875], ["N", 0.0217, 0.8801, 0.9117], ["N", 0.8074, 0.6637, 0.7261], ["Al", 0.8251, 0.9909, 0.9446], ["N", 0.8205, 0.1437, 0.8601], ["N", 0.9967, 0.5432, 0.6296], ["Al", 0.9247, 0.3133, 0.8379], ["N", 0.0168, 0.0301, 0.8617], ["Si", 0.8346, 0.7996, 0.7512], ["Si", 0.5984, 0.5696, 0.7877], ["Si", 0.3455, 0.8448, 0.7597], ["N", 0.4914, 0.3075, 0.8125], ["Si", 0.3317, 0.3162, 0.6887], ["Al", 0.1165, 0.1989, 0.8249], ["Si", 0.7803, 0.3594, 0.789], ["Si", 0.9696, 0.3131, 0.9469], ["N", 0.5852, 0.4774, 0.8576], ["N", 0.7083, 0.9762, 0.6762], ["Al", 0.1959, 0.7545, 0.8139], ["N", 0.0729, 0.0261, 0.7231], ["N", 0.6735, 0.7911, 0.8506], ["Si", 0.684, 0.6514, 0.9465], ["Si", 0.2647, 0.8369, 0.695], ["Al", 0.1675, 0.168, 0.6382], ["Si", 0.0477, 0.4905, 0.8937], ["Si", 0.17, 0.1885, 0.9462], ["Si", 0.2003, 0.5268, 0.948], ["N", 0.5149, 0.5216, 0.6267], ["Si", 0.8216, 0.1578, 0.8968], ["N", 0.1868, 0.1685, 0.6754], ["N", 0.9743, 0.8327, 0.7755], ["N", 0.4811, 0.6466, 0.7252], ["N", 0.162, 0.862, 0.8568], ["N", 0.8348, 0.6761, 0.6273], ["Si", 0.6719, 0.6763, 0.6388], ["N", 0.2199, 0.4801, 0.7669], ["Si", 0.6489, 0.1784, 0.6394], ["N", 0.4002, 0.4738, 0.9011], ["N", 0.3216, 0.8649, 0.7271], ["N", 0.6754, 0.2176, 0.6749], ["N", 0.1691, 0.84, 0.6288], ["N", 0.5552, 0.4939, 0.9606], ["Si", 0.4878, 0.8003, 0.948], ["Si", 0.3229, 0.011, 0.6429], ["N", 0.8009, 0.5218, 0.6751], ["Al", 0.2691, 0.2983, 0.8831], ["N", 0.4852, 0.0362, 0.6308], ["Si", 0.8376, 0.5175, 0.6407], ["Si", 0.1656, 0.6646, 0.6433], ["N", 0.361, 0.9935, 0.9068], ["Si", 0.165, 0.0177, 0.8493], ["N", 0.6568, 0.8123, 0.9572], ["N", 0.611, 0.2677, 0.9604], ["Si", 0.0159, 0.8662, 0.9486], ["N", 0.5631, 0.2084, 0.8637], ["N", 0.6257, 0.2322, 0.7713], ["N", 0.4506, 0.7766, 0.7698], ["N", 0.491, 0.9607, 0.9595], ["Si", 0.8253, 0.6842, 0.6899], ["N", 0.2994, 0.3227, 0.7231], ["Si", 0.5055, 0.3246, 0.9464], ["Al", 0.823, 0.9678, 0.8621], ["N", 0.0343, 0.4797, 0.9604], ["N", 0.5248, 0.9337, 0.8572], ["Si", 0.3453, 0.6108, 0.789], ["N", 0.856, 0.7247, 0.9594], ["N", 0.5611, 0.4398, 0.7622], ["N", 0.1643, 0.8685, 0.9593], ["N", 0.1488, 0.1844, 0.9116], ["Si", 0.3186, 0.4919, 0.6402], ["Si", 0.7515, 0.2592, 0.744], ["Al", 0.8776, 0.6895, 0.9001], ["N", 0.6597, 0.0934, 0.9101], ["N", 0.2031, 0.3383, 0.6253], ["N", 0.5023, 0.3388, 0.6797], ["N", 0.6817, 0.826, 0.6253], ["Al", 0.4996, 0.3448, 0.6405], ["N", 0.0259, 0.2844, 0.8106], ["N", 0.1543, 0.0535, 0.8151], ["Si", 0.3693, 0.6109, 0.8984], ["Si", 0.4827, 0.2677, 0.7763], ["Si", 0.7205, 0.1121, 0.6919], ["N", 0.7581, 0.3239, 0.8253], ["N", 0.6768, 0.7172, 0.7696], ["N", 0.3466, 0.656, 0.963]]}, "definitions": "The barrier for holes is the channel's valence edge less the insulator's, and that for electrons is the insulator's conduction edge less the channel's. By our own rule, the glass's valence edge passes over one filled level for every 20 anions, which in oxides usually puts it 0.2 to 0.7 eV under the highest, and with nitrogen can put it further. Its conduction edge passes over up to as many empty levels that are spread over fewer than ten atoms.", "run_times": ["r²SCAN and HSE06 on the channel's crystal (4 atoms): 11 s on 16 vCPUs (Intel Xeon).", "melt, quench and vibrations of the glass with PET-MAD, 6 runs (134 atoms): 1,958 to 2,978 s each on 4 vCPUs (AMD EPYC, Intel Xeon).", "r²SCAN relaxation of the glass in the DFT code, 6 runs (134 atoms): 81 to 222 s each on 16 vCPUs (AMD EPYC, Intel Xeon).", "levels of the glass in the DFT code, once with HSE06 and twice with dielectric-dependent PBE0, 6 runs (134 atoms): 205 to 304 s each on 16 vCPUs (AMD EPYC).", "melt and quench of the insulator on the channel with PET-MAD, 10 runs (317 atoms): 1,089 to 10,343 s each on 16 vCPUs (AMD EPYC, Intel Xeon).", "r²SCAN relaxation of the stack in the DFT code, 10 runs (407 atoms): 292 to 1,102 s each on 16 vCPUs (AMD EPYC, Intel Xeon)."]}